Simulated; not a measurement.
{"formula": "Cs2SnAsH", "space_group": "P2_1/m", "property": "Mössbauer parameters", "of": {"nucleus": "119Sn"}, "method": {"name": "r²SCAN+rVV10", "program": "dft", "known_error": "In our tests its isomer shifts missed 27 measured ones by 0.12 mm/s on average, and its splittings were typically a quarter off, and too large for tin(II)."}, "notes": ["The parameters are for atoms at rest. Velocities are for the γ ray of 23.87 keV. The splitting has the sign of eQVzz, for the excited level's tabulated quadrupole moment Q of −132 mb (Stone, IAEA, INDC(NDS)-0833, 2021).", "The isomer shift is against CaSnO₃ or SnO₂, from the density at the nucleus by a straight line that is fitted to the measured shifts of 27 sites. How well it ranks similar crystals hasn't been tested.", "Spin–orbit coupling is left out, which can move the gradients at and beside Sn. In our tests it moved some heavy elements' by next to nothing, and Bi's in Bi₂Se₃ by over half."], "caution": "The crystal's structure or ground state is in some doubt; see the notes after the results.", "structure": {"cell": {"a": 7.196, "b": 4.229, "c": 11.377, "beta": 99.56}, "sites": [["Cs", "2e", 0.2074, 0.25, 0.4026], ["Cs", "2e", 0.7189, 0.25, 0.9438], ["Sn", "2e", 0.6889, 0.25, 0.3028], ["As", "2e", 0.1564, 0.25, 0.795], ["H", "2e", 0.4581, 0.25, 0.2048]], "relaxed_in": "r²SCAN+rVV10", "starting_structure": "a calculated one from the Alexandria database"}, "values": {"sites": {"Sn": {"isomer_shift_mm_per_s": 2.2, "quadrupole_splitting_mm_per_s": 1.47, "Vzz_1e21_V_per_m2": -17.7, "asymmetry": 0.12, "Vzz_axis": "along c"}}}, "ground_state": {"method": "r²SCAN+rVV10", "program": "dft", "energy_above_hull_meV_per_atom": 1, "magnetic_order": "none"}, "notes_on_the_results": {"notes": ["By Löwdin's projections, Sn's valence shell holds 1.45 s and 2.41 p electrons, of which the p orbital along the axis of Vzz holds 0.99 electrons, and the two across it 0.71 each on average. These counts move charge from anions to cations, so they compare only between sites with like neighbours, and to about 0.03 electron. In our tests such counts followed large changes of a gradient, but not always those of about 10%. In a few test crystals an s electron was worth about +3.6 mm/s of shift, and a p electron −0.4.", "The remaining notes are on the crystal's structure and ground state.", "At its size, the gap in r²SCAN+rVV10 is typically 20 to 40% too narrow, by our tests, and can be under half the real one."]}, "run_times": {"this_property": ["r²SCAN+rVV10 single point with electric field gradients (10 atoms, 126 k-points): 20 s on 16 vCPUs (Intel Xeon).", "r²SCAN+rVV10 single point (10 atoms, 126 k-points): 11 s on 16 vCPUs (Intel Xeon).", "Together these used 8.3 vCPU-minutes."]}}